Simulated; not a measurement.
{"formula": "Y2Ti2O7", "space_group": "Fd-3m", "property": "a first look at the phonon spectrum and its stability", "method": {"name": "harmonic phonons in a learned potential, starting from the crystal as relaxed in r²SCAN", "program": "the learned potential PET-OMAD", "settings": {"potential": "PET-OMAD"}, "run_in": "PET-OMAD", "by_quantity": ["highest phonon at Γ without LO–TO splitting: PET-OMAD, harmonic, on a structure that the potential relaxed and DFT didn't"], "in_general": "The potential, and not DFT, relaxes the crystal. Force constants come from moving each atom in a supercell. A potential has no electric fields or spins, so the LO–TO splitting is missing. In PET-MAD, 14 of 217 non-magnetic crystals known at room temperature have imaginary modes, and nine in ten of the stable ones' entropies lie within 8% of measured ones (CRC Handbook; Robie and Hemingway, 1995). The potential gives the forces, and no DFT is run. Our own scripts relax the crystal, and find the force constants and frequencies at the calculated wavevectors. phonopy interpolates, and the scripts sum over its modes.", "caveats": ["Dispersion: every mode's frequency in cm⁻¹ along three lines from Γ, in the reciprocal axes of the conventional cell, up to the wave that doubles the primitive cell. A point with * is interpolated. A mode with * that lies below the lowest calculated one may be the interpolation's own error."]}, "notes": ["Dispersion: every mode's frequency in cm⁻¹ along three lines from Γ, in the reciprocal axes of the conventional cell, up to the wave that doubles the primitive cell. A point with * is interpolated. A mode with * that lies below the lowest calculated one may be the interpolation's own error."], "caution": "Some of these results are doubtful; see the notes after them.", "values": {"has_no_imaginary_phonon_by_a_learned_potential": false, "lowest_optical_phonon_at_Γ_(negative_if_imaginary)_by_a_learned_potential_in_cm⁻¹": -36, "highest_phonon_at_Γ_without_the_LO_shift_by_a_learned_potential_in_cm⁻¹": 759, "lowest_phonon_among_the_waves_that_double_the_cell_(negative_if_imaginary)_by_a_learned_potential_in_cm⁻¹": -36, "most_imaginary_phonon_(negative_or_0_if_there_is_none)_by_a_learned_potential_in_cm⁻¹": -36, "top_of_the_phonon_spectrum_by_a_learned_potential_in_cm⁻¹": 787, "mean_phonon_frequency_by_a_learned_potential_in_cm⁻¹": null, "ratio_of_the_lowest_phonon_gap's_upper_edge_to_its_lower_(1_if_there_is_no_gap)_by_a_learned_potential": null, "zero-point_energy_by_a_learned_potential_in_meV_per_atom": null, "vibrational_entropy_at_298_K_by_a_learned_potential_in_J/(K·mol_of_atoms)": null, "harmonic_heat_capacity_at_298_K_by_a_learned_potential_in_J/(K·mol_of_atoms)": null}, "structure": {"origin_choice": 2, "cell": {"a": 10.095}, "sites": [["Y", "16c", 0, 0, 0], ["Ti", "16d", 0.5, 0.5, 0.5], ["O", "8a", 0.125, 0.125, 0.125], ["O", "48f", 0.4204, 0.125, 0.125]], "relaxed_in": "r²SCAN", "starting_structure": "a measured one from the Crystallography Open Database"}, "notes_on_the_results": {"notes": ["Harmonic phonons in the learned potential PET-OMAD, which learned PBEsol, from moving each atom in a supercell at least 14 Å across. The potential itself relaxed the crystal, to 11.52 Å³ per atom, and every value here is for that structure, which DFT didn't relax. The potential has no electric fields, so a polar insulator's LO–TO splitting is missing, and the top of its spectrum may be too low.", "Stability: there are imaginary modes at 3 of the 3 wavevectors that were calculated. The lowest mode is 36i cm⁻¹ at X. It has 98% of its kinetic energy on Ti, and moves the atoms mostly across the wavevector. Ti moves furthest. So in this potential the crystal would distort at 0 K. A potential can invent such a mode, and only DFT can settle it. The interpolation between the waves goes down to 50i cm⁻¹, which may be its own error.", "At Γ the optical modes are at 36i (×3), 34i (×3), 41 (×3), 86 (×2), 115 (×3), 158 (×2), 179 (×3), 227 (×3), 255 (×3), 284, 288 (×3), 297 (×3), 311 (×2), 357 (×3), 365, 396, 428 (×3), 434 (×3), 460 (×2), 484, 517 (×3), 530 (×3), 557 (×3), 571 (×3) and 759 (×3) cm⁻¹. The whole spectrum's top is 787 cm⁻¹.", "On the zone's boundary, where a wave doubles the cell, the lowest mode at each point is 36i cm⁻¹ at X and 33i cm⁻¹ at L.", "The following don't count as values, since they need every mode to be real. With every imaginary mode, which is 1.6% of all, taken as a real one of the same size, the sums over the zone give a mean frequency of 329 cm⁻¹, a zero-point energy of 61.1 meV per atom, and at 298 K an entropy of 22.4 and a heat capacity of 19.7 J/(K·mol of atoms).", "Along (ζ, 0, 0), ζ = 0: 36i (×3), 34i (×3), 0 (×3), 41 (×3), 86 (×2), 115 (×3), 158 (×2), 179 (×3), 227 (×3), 255 (×3), 284, 288 (×3), 297 (×3), 311 (×2), 357 (×3), 365, 396, 428 (×3), 434 (×3), 460 (×2), 484, 517 (×3), 530 (×3), 557 (×3), 571 (×3), 759 (×3); ζ = 1/2*: 34i (×2), 38, 40 (×2), 63 (×2), 84, 99, 108, 138 (×2), 141, 149 (×2), 149, 162, 172, 176 (×2), 180, 217 (×2), 229, 248 (×2), 249, 265, 272, 284, 292 (×2), 315, 318, 319 (×2), 340 (×2), 341, 346, 377, 414, 418, 421 (×2), 425, 436 (×2), 450, 451, 473 (×2), 514, 540, 545 (×2), 560, 567 (×2), 573, 576 (×2), 582, 769, 769 (×2); ζ = 3/4*: 38i (×2), 45 (×2), 52, 76 (×2), 77, 119, 122, 138 (×2), 164 (×2), 170, 178, 183, 185 (×2), 194, 211, 220 (×2), 232, 243, 259 (×2), 274, 279, 282, 296 (×2), 306, 328, 331, 331 (×2), 335 (×2), 359, 379, 390, 392, 408, 411 (×2), 426 (×2), 453, 460, 461 (×2), 543, 548 (×2), 551, 562, 568 (×2), 577 (×2), 589, 655, 762, 772 (×2); ζ = 1: 36i (×2), 48 (×2), 65 (×2), 82 (×2), 127 (×2), 132 (×2), 162 (×2), 182 (×2), 194 (×2), 198 (×2), 217 (×2), 224 (×2), 272 (×2), 275 (×2), 276 (×2), 297 (×2), 305 (×2), 335 (×2), 338 (×2), 355 (×2), 375 (×2), 393 (×2), 406 (×2), 417 (×2), 457 (×2), 459 (×2), 545 (×2), 548 (×2), 571 (×2), 575 (×2), 581 (×2), 728 (×2), 772 (×2).", "Along (ζ, ζ, 0), ζ = 0: as above; ζ = 1/2*: 50i, 36, 45, 67, 70, 70, 70, 84, 101, 135, 136, 145, 146, 160, 164, 169, 172, 186, 186, 187, 192, 225, 227, 230, 235, 249, 249, 262, 279, 293, 293, 296, 301, 312, 333, 336, 337, 349, 352, 355, 371, 383, 383, 405, 410, 435, 437, 442, 451, 455, 457, 464, 537, 541, 548, 558, 560, 566, 568, 576, 580, 586, 650, 764, 773, 780; ζ = 1: 36i (×2), 48 (×2), 65 (×2), 82 (×2), 127 (×2), 132 (×2), 162 (×2), 182 (×2), 194 (×2), 198 (×2), 217 (×2), 224 (×2), 272 (×2), 275 (×2), 276 (×2), 297 (×2), 305 (×2), 335 (×2), 338 (×2), 355 (×2), 375 (×2), 393 (×2), 406 (×2), 417 (×2), 457 (×2), 459 (×2), 545 (×2), 548 (×2), 571 (×2), 575 (×2), 581 (×2), 728 (×2), 772 (×2).", "Along (ζ, ζ, ζ), ζ = 0: as above; ζ = 1/4*: 38i, 36i (×2), 41, 52 (×2), 63 (×2), 86 (×2), 91, 132 (×2), 139, 150 (×2), 160 (×2), 176 (×2), 182, 211 (×2), 230, 238, 252, 263 (×2), 270, 280 (×2), 304 (×2), 305, 319, 333 (×2), 348 (×2), 351, 379, 412 (×2), 419, 429, 433 (×2), 444, 447 (×2), 483 (×2), 504, 531, 546, 548 (×2), 564 (×2), 569, 572 (×2), 590, 762 (×2), 781; ζ = 1/2: 33i (×2), 31i, 33, 67 (×2), 76 (×2), 95 (×2), 118, 142 (×2), 159 (×2), 185 (×2), 189 (×2), 195, 213, 215, 222, 223 (×2), 258, 268 (×2), 272, 283 (×2), 302 (×2), 315, 328, 344, 349 (×2), 365 (×2), 369, 373 (×2), 401, 418 (×2), 440, 452 (×2), 458 (×2), 459, 532, 549, 560 (×2), 563 (×2), 568, 574 (×2), 584, 684, 764 (×2), 781."], "on_the_method": {"caveats": ["Stability: there are imaginary modes at 3 of the 3 wavevectors that were calculated.", "Ti moves furthest. So in this potential the crystal would distort at 0 K. A potential can invent such a mode, and only DFT can settle it. The interpolation between the waves goes down to 50i cm⁻¹, which may be its own error.", "The following don't count as values, since they need every mode to be real. With every imaginary mode, which is 1.6% of all, taken as a real one of the same size, the sums over the zone give a mean frequency of 329 cm⁻¹, a zero-point energy of 61.1 meV per atom, and at 298 K an entropy of 22.4 and a heat capacity of 19.7 J/(K·mol of atoms)."]}}, "run_times": {"this_calculation": ["The learned potential PET-OMAD, relaxation, and finite-displacement phonons in a supercell (176 atoms, 132 displacements): 72 s on 4 vCPUs (AMD EPYC).", "phonopy, phonon spectrum and thermal properties from given force constants (22 atoms): 2 s on 4 vCPUs (AMD EPYC).", "phonopy, phonon dispersion from given force constants (22 atoms): 1 s on 4 vCPUs (AMD EPYC).", "Together these used 5.0 vCPU-minutes."]}}